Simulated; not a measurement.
{"formula": "Sr2BiCoO6", "space_group": "I4/m", "property": "refractive index and optical absorption", "method": {"name": "r²SCAN+U by independent particles, moved to HSE06's gap, without excitons, local fields, phonons or spin–orbit coupling", "program": "dft", "known_error": "We have no test on magnets, and in our tests on 54 other crystals with direct gaps over 1.2 eV, it missed the refractive index measured below the gap by 3% on average."}, "notes": ["In a magnet one shift for all transitions is crude, and those within an ion's own shell, which colour many such crystals, are missing. If p, d or f levels of Bi form a band edge, spin–orbit coupling mixes them, which can brighten a weak or forbidden transition, though not one that parity forbids, and can shrink the spread between polarisations.", "The onsets share the error of HSE06's gap. In our tests on 44 magnetic insulators of 3d metals, HSE06 missed the measured gap, mostly an edge of absorption, by 0.7 eV on average, and was usually too wide.", "The remaining notes are on the crystal's structure and ground state.", "In our tests on oxides, the gap in r²SCAN with a U missed measured ones by 0.5 eV on average, and was about as often too wide as too narrow.", "r²SCAN+U can choose the wrong magnetic order, or give one to a crystal that really has none."], "structure": {"cell": {"a": 5.724, "c": 8.042}, "sites": [["Sr", "4d", 0, 0.5, 0.25], ["Bi", "2a", 0, 0, 0], ["Co", "2b", 0, 0, 0.5], ["O", "4e", 0, 0, 0.2642], ["O", "8h", 0.2008, 0.3026, 0]], "relaxed_in": "r²SCAN+U (U = 2.3 eV on Co)", "starting_structure": "a calculated one from the Alexandria database"}, "values": {"refractive_index_at_long_wavelengths": 2.33, "electronic_permittivity": 5.45, "refractive_index_at_589_nm": 2.57, "refractive_index_at_589_nm_by_polarisation": {"across c": 2.49, "along c": 2.72}, "birefringence_at_long_wavelengths": 0.164, "birefringence_at_589_nm": 0.239, "abbe_number": null, "onset_of_direct_absorption_at_1_per_μm_eV": 2.64, "onset_above_band_gap_eV": 0.63, "onset_of_direct_absorption_at_10_per_μm_eV": 2.92, "direct_absorption_at_589_nm_per_μm": 0, "efficiency_of_an_ideal_solar_cell_0.5_μm_thick_by_direct_absorption_percent": 7.4}, "ground_state": {"method": "r²SCAN+U", "program": "dft", "energy_above_hull_meV_per_atom": 36, "magnetic_order": "antiferromagnetic"}, "notes_on_the_results": {"notes": ["Every transition is moved up by 0.97 eV, which makes the least direct gap 2.01 eV, as in HSE06. That is also its band gap.", "The transition across r²SCAN+U's least direct gap is forbidden or nearly so: its Kane energy 2|p|²/m is under 0.01 eV. The first transition at that point whose mean Kane energy is 1 eV or more lies 1.11 eV higher.", "Direct absorption that is under 1 per μm, but can still matter in a thick piece, begins at the least direct gap of 2.01 eV.", "Some polarisation reaches 1 per μm at 2.62 eV, and at 2.81 eV all of them do, a spread of 0.18 eV. By axis, it is first reached at 2.81 eV across c and 2.62 eV along c.", "Up to 9 eV, the mean ε₂, smoothed, has a peak of 7.7 at 3.8 eV.", "The mean index rises by 0.2985 from 656 to 486 nm, for an Abbe number of 5.3, which doesn't count, since the crystal absorbs at or near those wavelengths.", "Sunlight (AM1.5G) offers 14.4 mA/cm² above the band gap of 2.01 eV, of which a film 500 nm thick on a mirror, with no reflection at its front, absorbs 4.8. With only the radiative loss of a perfect absorber with that gap, a film's efficiency would be 7.4%."]}, "run_times": {"this_property": ["HSE06 single point with band energies (20 atoms, 32 k-points, bands at 1 k-point, spin-polarised): 42 s on 16 vCPUs (AMD EPYC).", "r²SCAN+U single point with independent-particle optics, 2 runs (20 atoms, 150 k-points, spin-polarised): 38 s (1 k-point for the optics, 56 empty bands) and 8.4 min (88 empty bands) on 16 vCPUs (AMD EPYC).", "Together these used 2.6 vCPU-hours."]}}